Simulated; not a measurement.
{"formula": "TiO2", "space_group": "I4_1/amd", "property": "the electronic and static permittivities, Born charges and optical vibrations at Γ", "method": {"name": "the dielectric response, starting from the crystal as relaxed in r²SCAN+D3", "program": "our DFT code", "run_in": "r²SCAN+D3", "as_run": ["Our DFT code calculated the response to a field and the vibrations at Γ by perturbation theory in r²SCAN+D3, for the relaxed crystal. The k-mesh may be coarse for the vibrations. It wasn't refined further, since a small error in their forces would change the static permittivity by under 4%."], "by_quantity": ["birefringence: r²SCAN+D3, of the electrons alone, at long wavelengths; in size", "refractive index: r²SCAN+D3, of the electrons alone, at long wavelengths"], "in_general": "Perturbation theory gives the electronic permittivity and, except in most magnets, the Born charges. Where it can't take the ground state's functional, another stands in. Harmonic vibrations give the ions' part. Against measurements, r²SCAN's electronic permittivity was typically 5% off (HSE06's 2%), at worst 31% high or 66% low, and the top frequency 3%. Across 120 crystals, r²SCAN's static permittivity was typically 4% off below 20, and 21% above. Our DFT code gives the electrons' response and force constants. A repeat uses VASP. Our own scripts take slopes where runs give only forces or Berry phases, impose symmetry and sum rules, find the modes, and apply Gonze and Lee's formulas."}, "caution": "Some of these results are doubtful; see the notes after them.", "values": {"electronic_permittivity": 6.01, "static_permittivity": 45.0, "refractive_index": 2.451, "birefringence": 0.092, "lowest_optical_vibration_at_Γ_in_cm⁻¹": 142, "highest_vibration_at_Γ_without_the_longitudinal_shift_in_cm⁻¹": 636, "highest_vibration_at_Γ_with_the_longitudinal_shift_in_cm⁻¹": 869}, "structure": {"origin_choice": 2, "cell": {"a": 3.773, "c": 9.531}, "sites": [["Ti", "4a", 0, 0.75, 0.125], ["O", "8e", 0, 0.25, 0.0829]], "relaxed_in": "r²SCAN+D3", "starting_structure": "a measured one from the Crystallography Open Database"}, "notes_on_the_results": {"notes": ["Our DFT code calculated the response to a field and the vibrations at Γ by perturbation theory in r²SCAN+D3, for the relaxed crystal. The k-mesh may be coarse for the vibrations. It wasn't refined further, since a small error in their forces would change the static permittivity by under 4%.", "Electronic permittivity ε∞, with the ions held: 6.15 in the plane of a and b and 5.71 along c, with a mean of 6.01. Well below the gap and above the vibrations, the mean gives a refractive index of 2.451, and the birefringence is 0.092, with the lower index for a field along c.", "Born charges in e, as means over directions: Ti +6.17, O −3.09 (principal values −5.31, −2.82 and −1.13).", "Static permittivity, with the ions free and the cell held: 54.3 in the plane of a and b and 26.4 along c, with a mean of 45.0. Of the 39.0 that the ions add to the mean, 26.4 comes from the vibration at 241 cm⁻¹ (kinetic energy 62% O and 38% Ti), 6.88 from that at 342 cm⁻¹ (60% O and 40% Ti) and 5.76 from that at 434 cm⁻¹ (98% O). The polar vibrations' mean frequency, weighted by what each adds and taken over inverse squares, is 268 cm⁻¹.", "Optical vibrations at Γ, without the longitudinal shift, in cm⁻¹: 142 (×2), 182 (×2), 241* (×2), 342*, 388, 434* (×2), 509, 526, 552, 636 (×2). Those marked * are infrared-active. The lowest one's kinetic energy is 99% Ti, and the highest one's 100% O. With the field that a long polar wave brings, the highest frequency in any direction is 869 cm⁻¹, and that vibration's kinetic energy is 72% O and 28% Ti."]}, "run_times": {"this_calculation": ["Our DFT code, r²SCAN+D3 DFPT Γ-point phonons, permittivity and Born charges with their ground state (6 atoms, 200 k-points, further k-points of its own for the field's response): 14 s on 4 vCPUs (AMD EPYC)."]}}